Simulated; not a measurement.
{"series": "Guests as interstitials at the coincidence interface of RuAl(110) with O-terminated α-quartz SiO2(0001)", "what_changes": "the guest", "about": "These values are gathered from the members' own records, and the series may have further members that aren't given here. A pair of members is compared in the methods that have both. The methods disagree on it if two put it in opposite orders, each by more than any stated margin, and it's otherwise too close to tell if one is within that margin. Signs are counted likewise. A percentage is null where the mean size is within the margin. Agreement between methods doesn't show that they're right.", "quantities": [{"quantity": "segregation energy, in eV: the guest's lowest form at the interface less its lowest in the bulk, so negative where it's bound", "methods_and_checks": ["r²SCAN relaxations, from a learned potential's search, with the other methods as single points on those structures, scaled to their own lattices. They're at 0 K, with one guest in a small periodic cell. A guest is kept to its named sort of site, in the bulk too, though it may prefer another. In our tests on 6 cases at interfaces, twice the area moved the lowest segregation energy by 0.04 eV on average (8% of the mean size, and at most 0.11 eV), and the change in the work of separation by 0.07 eV on average (8% of the mean size, and at most 0.18 eV). Harder searches on other potentials found a form over 0.05 eV lower, in the bulk or at the interface, in none of 20 random cases, and on the faces in 4 of 20. None of those tests had a compound wire or SiO2. An added guest in a conducting compound has many forms. Too few measurements could be compared to pass or fail our segregation energies at interfaces. Against the only one, a loosely measured enthalpy at Al's interface with Al₂O₃, r²SCAN bound the guest too weakly, by 57% of the measured size."], "members": [{"member": "H as an interstitial", "note": "In r²SCAN, at the interface, the final single point has forces of up to 0.26 eV/Å, so the form may lie somewhat lower. In r²SCAN and RPBE, at the interface, the cell without the guest is magnetic, which may be an artefact.", "r²SCAN": -1.17, "PBEsol": -1.01, "RPBE": -1.04}, {"member": "B as an interstitial", "note": "A form at the interface that relaxed about 0.7 eV lower isn't counted, since in it the materials mixed. In r²SCAN, at the interface, the final single point has forces of up to 0.27 eV/Å, so the form may lie somewhat lower. In r²SCAN and RPBE, at the interface, the cell without the guest is magnetic, which may be an artefact.", "r²SCAN": -1.46, "PBEsol": -1.23, "RPBE": -1.14}, {"member": "C as an interstitial", "note": "In r²SCAN, at the interface, the final single point has forces of up to 0.26 eV/Å, so the form may lie somewhat lower. In r²SCAN and RPBE, at the interface, the cell without the guest is magnetic, which may be an artefact.", "r²SCAN": -0.79, "PBEsol": -0.56, "RPBE": -0.62}, {"member": "N as an interstitial", "note": "In r²SCAN, at the interface, the final single point has forces of up to 0.26 eV/Å, so the form may lie somewhat lower. In r²SCAN and RPBE, at the interface, the cell without the guest is magnetic, which may be an artefact.", "r²SCAN": -1.53, "PBEsol": -1.38, "RPBE": -1.48}, {"member": "O as an interstitial", "note": "In r²SCAN, at the interface, the final single point has forces of up to 0.26 eV/Å, so the form may lie somewhat lower. In r²SCAN and RPBE, at the interface, the cell without the guest is magnetic, which may be an artefact.", "r²SCAN": -3.16, "PBEsol": -3.15, "RPBE": -3.16}, {"member": "F as an interstitial", "note": "In r²SCAN, at the interface, the final single point has forces of up to 0.25 eV/Å, so the form may lie somewhat lower. In r²SCAN and RPBE, at the interface, the cell without the guest is magnetic, which may be an artefact.", "r²SCAN": -5.14, "PBEsol": -5.09, "RPBE": -4.94}], "agreement": {"margin": 0.05, "all methods": {"on_each_member's_sign": {"agree": 6, "disagree": 0}, "on_each_pair's_order": {"agree": 15, "disagree": 0}}, "PBEsol against r²SCAN": {"on_each_member's_sign": {"agree": 6, "disagree": 0}, "on_each_pair's_order": {"agree": 15, "disagree": 0}, "mean_difference": 0.138, "mean_absolute_difference_as_percent_of_the_mean_size": 6.3, "mean_absolute_difference_in_changes_between_members_as_percent_of_their_mean_size": 5.9}, "RPBE against r²SCAN": {"on_each_member's_sign": {"agree": 6, "disagree": 0}, "on_each_pair's_order": {"agree": 15, "disagree": 0}, "mean_difference": 0.145, "mean_absolute_difference_as_percent_of_the_mean_size": 6.6, "mean_absolute_difference_in_changes_between_members_as_percent_of_their_mean_size": 7.5}}}, {"quantity": "change in the ideal work of separation, in eV for each guest, when the interface is parted into two free faces, with the guest on the face of the wire", "methods_and_checks": ["r²SCAN relaxations, from a learned potential's search, with the other methods as single points on those structures, scaled to their own lattices. They're at 0 K, with one guest in a small periodic cell. A guest is kept to its named sort of site, in the bulk too, though it may prefer another. In our tests on 6 cases at interfaces, twice the area moved the lowest segregation energy by 0.04 eV on average (8% of the mean size, and at most 0.11 eV), and the change in the work of separation by 0.07 eV on average (8% of the mean size, and at most 0.18 eV). Harder searches on other potentials found a form over 0.05 eV lower, in the bulk or at the interface, in none of 20 random cases, and on the faces in 4 of 20. None of those tests had a compound wire or SiO2. An added guest in a conducting compound has many forms. This sort missed its lab check, of the sign of a guest's effect on adhesion. With the guest in the lowest form that counted on either face, r²SCAN (in some cases r²SCAN+rVV10) had the right sign in 12 of 13 cases where it lowers a measured adhesion, and in 6 of 11 where it raises one (3 of 11 before we found values on oxides' faces unsound, and stopped counting them). With the guest kept on the wire's face those were 9 of 13 and 9 of 11. Most of the measurements are loose, and a bare face can be far more reactive than a real one."], "members": [{"member": "H as an interstitial", "note": "In r²SCAN, at the interface, the final single point has forces of up to 0.26 eV/Å, so the form may lie somewhat lower. In r²SCAN and RPBE, at the interface, the cell without the guest is magnetic, which may be an artefact. In r²SCAN and RPBE, on the faces, the cell without the guest is magnetic, which may be an artefact. The clean RuAl parts more easily within itself, so this isn't where the joint would break, and its own atoms may also gain by staying on the other face. So its faces are metastable, and the value of a guest that disturbs them is unsure by up to about 1.3 eV. The bare oxygen-rich face is far more reactive than a real one, and the lowest way of pairing its oxygens wasn't searched for.", "r²SCAN": 0.12, "PBEsol": 0.09, "RPBE": 0.06}, {"member": "B as an interstitial", "note": "A form at the interface that relaxed about 0.7 eV lower isn't counted, since in it the materials mixed. In r²SCAN, at the interface, the final single point has forces of up to 0.27 eV/Å, so the form may lie somewhat lower. In r²SCAN and RPBE, at the interface, the cell without the guest is magnetic, which may be an artefact. In a form that counts on the faces, the pushed Ru atom lies 4.9 Å from the guest. So they're nearly two separate defects, which may gain more by parting further than was allowed. In r²SCAN and RPBE, on the faces, the cell without the guest is magnetic, which may be an artefact. The clean RuAl parts more easily within itself, so this isn't where the joint would break, and its own atoms may also gain by staying on the other face. So its faces are metastable, and the value of a guest that disturbs them is unsure by up to about 1.3 eV. The bare oxygen-rich face is far more reactive than a real one, and the lowest way of pairing its oxygens wasn't searched for.", "r²SCAN": -0.56, "PBEsol": -0.55, "RPBE": -0.57}, {"member": "C as an interstitial", "note": "In r²SCAN, at the interface, the final single point has forces of up to 0.26 eV/Å, so the form may lie somewhat lower. In r²SCAN and RPBE, at the interface, the cell without the guest is magnetic, which may be an artefact. In r²SCAN and RPBE, on the faces, the cell without the guest is magnetic, which may be an artefact. The clean RuAl parts more easily within itself, so this isn't where the joint would break, and its own atoms may also gain by staying on the other face. So its faces are metastable, and the value of a guest that disturbs them is unsure by up to about 1.3 eV. The bare oxygen-rich face is far more reactive than a real one, and the lowest way of pairing its oxygens wasn't searched for.", "r²SCAN": -0.17, "PBEsol": -0.35, "RPBE": -0.31}, {"member": "N as an interstitial", "note": "In r²SCAN, at the interface, the final single point has forces of up to 0.26 eV/Å, so the form may lie somewhat lower. In r²SCAN and RPBE, at the interface, the cell without the guest is magnetic, which may be an artefact. In r²SCAN and RPBE, on the faces, the cell without the guest is magnetic, which may be an artefact. The clean RuAl parts more easily within itself, so this isn't where the joint would break, and its own atoms may also gain by staying on the other face. So its faces are metastable, and the value of a guest that disturbs them is unsure by up to about 1.3 eV. The bare oxygen-rich face is far more reactive than a real one, and the lowest way of pairing its oxygens wasn't searched for.", "r²SCAN": 0.03, "PBEsol": 0.0, "RPBE": -0.12}, {"member": "O as an interstitial", "note": "In r²SCAN, at the interface, the final single point has forces of up to 0.26 eV/Å, so the form may lie somewhat lower. In r²SCAN and RPBE, at the interface, the cell without the guest is magnetic, which may be an artefact. In r²SCAN and RPBE, on the faces, the cell without the guest is magnetic, which may be an artefact. The clean RuAl parts more easily within itself, so this isn't where the joint would break, and its own atoms may also gain by staying on the other face. So its faces are metastable, and the value of a guest that disturbs them is unsure by up to about 1.3 eV. The bare oxygen-rich face is far more reactive than a real one, and the lowest way of pairing its oxygens wasn't searched for.", "r²SCAN": -0.93, "PBEsol": -0.81, "RPBE": -1.02}, {"member": "F as an interstitial", "note": "In r²SCAN, at the interface, the final single point has forces of up to 0.25 eV/Å, so the form may lie somewhat lower. In r²SCAN and RPBE, at the interface, the cell without the guest is magnetic, which may be an artefact. In r²SCAN and RPBE, on the faces, the cell without the guest is magnetic, which may be an artefact. The clean RuAl parts more easily within itself, so this isn't where the joint would break, and its own atoms may also gain by staying on the other face. So its faces are metastable, and the value of a guest that disturbs them is unsure by up to about 1.3 eV. The bare oxygen-rich face is far more reactive than a real one, and the lowest way of pairing its oxygens wasn't searched for.", "r²SCAN": -1.05, "PBEsol": -1.05, "RPBE": -1.16}], "agreement": {"margin": 0.05, "all methods": {"on_each_member's_sign": {"agree": 5, "disagree": 0, "too_close_to_tell": 1}, "on_each_pair's_order": {"agree": 15, "disagree": 0}}, "PBEsol against r²SCAN": {"on_each_member's_sign": {"agree": 5, "disagree": 0, "too_close_to_tell": 1}, "on_each_pair's_order": {"agree": 15, "disagree": 0}, "mean_difference": -0.0183, "mean_absolute_difference_as_percent_of_the_mean_size": 12.9, "mean_absolute_difference_in_changes_between_members_as_percent_of_their_mean_size": 18.1}, "RPBE against r²SCAN": {"on_each_member's_sign": {"agree": 5, "disagree": 0, "too_close_to_tell": 1}, "on_each_pair's_order": {"agree": 15, "disagree": 0}, "mean_difference": -0.0933, "mean_absolute_difference_as_percent_of_the_mean_size": 19.6, "mean_absolute_difference_in_changes_between_members_as_percent_of_their_mean_size": 10.5}}}]}